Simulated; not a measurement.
{"formula": "KBa4Np3O12", "space_group": "R-3", "property": "electric field gradients and quadrupole couplings", "method": {"name": "r²SCAN+U (U = 1 eV on Np)", "program": "dft", "known_error": "In our tests on 74 crystals, none a known magnet or with a U, 83 quadrupole couplings lay typically 10% from the measured ones, but small ones can be far off, and in four salts with nearly degenerate d orbitals Fe's Mössbauer splittings were mostly 1.6 to 3 times too large."}, "notes": ["The gradients are for atoms at rest. Vzz is the tensor's principal value of largest size. A coupling is the size of eQVzz/h, for the isotope's tabulated quadrupole moment Q (Stone, IAEA, INDC(NDS)-0833, 2021). A site's number counts its element's sites in the structure's order.", "Spin–orbit coupling is left out, which can move the gradients at and beside Np. In our tests it moved some heavy elements' by next to nothing, and Bi's in Bi₂Se₃ by over half.", "The gradients are those of the magnetic state, whose order, uneven filling of the orbitals or slight distortion can give a site a gradient or an asymmetry that the structure's symmetry forbids. Where it makes a site's atoms differ, the largest is given. An NQR line leaves out the hyperfine field of that order, which would split it.", "The remaining notes are on the crystal's structure and ground state.", "The ground state's moments on neptunium are the spins alone, without the orbital moments that spin–orbit coupling brings. The real moments on neptunium, and their order, may be quite different, or they may vanish.", "With spin–orbit coupling a gap in r²SCAN+U is usually too narrow, so it needn't be nearer the real one than the gap without.", "r²SCAN+U can choose the wrong magnetic order, or give one to a crystal that really has none."], "caution": "The crystal's structure or ground state is in some doubt; see the notes after the results.", "values": {"sites": {"K": {"Vzz_1e21_V_per_m2": -1.08, "asymmetry": 0.0, "Vzz_axis": "along c", "isotope": "39K", "quadrupole_coupling_size_MHz": 1.58, "highest_NQR_line_MHz": 0.788}, "Ba1": {"Vzz_1e21_V_per_m2": 2.06, "asymmetry": 0.0, "isotope": "137Ba", "quadrupole_coupling_size_MHz": 11.7, "highest_NQR_line_MHz": 5.87}, "Ba2": {"Vzz_1e21_V_per_m2": 19.0, "asymmetry": 0.44, "isotope": "137Ba", "quadrupole_coupling_size_MHz": 108, "highest_NQR_line_MHz": 55.9}, "Np": {"Vzz_1e21_V_per_m2": null}, "O1": {"Vzz_1e21_V_per_m2": -1.16, "asymmetry": 0.23, "isotope": "17O", "quadrupole_coupling_size_MHz": 0.721, "highest_NQR_line_MHz": 0.214}, "O2": {"Vzz_1e21_V_per_m2": -0.94, "asymmetry": 0.43, "isotope": "17O", "quadrupole_coupling_size_MHz": 0.579, "highest_NQR_line_MHz": 0.168}}}, "structure": {"cell": {"a": 12.444, "c": 7.74}, "sites": [["K", "3a", 0, 0, 0], ["Ba", "3b", 0, 0, 0.5], ["Ba", "9d", 0.5, 0, 0.5], ["Np", "9e", 0.5, 0, 0], ["O", "18f", 0.0245, 0.2617, 0.5473], ["O", "18f", 0.0613, 0.1834, 0.1968]], "relaxed_in": "r²SCAN+U (U = 1 eV on Np)", "starting_structure": "a calculated one from the Alexandria database"}, "ground_state": {"method": "r²SCAN+U", "program": "dft", "energy_above_hull_meV_per_atom": 2, "magnetic_order": "ferromagnetic"}, "notes_on_the_results": {"notes": ["In 10²¹ V/m², Vzz comes out as +20.1 (asymmetry 0.01) at Np. That isn't given as a value, since the f shell may be partly filled, and this calculation can't be relied on for which of its orbitals are filled.", "The remaining notes are on the crystal's structure and ground state.", "The crystal's relaxation moved far from the starting structure.", "The crystal's relaxation began in space group Im-3m with 20 atoms in the primitive cell, and didn't keep that symmetry.", "The electrons with a U may settle in several states, and this is the lowest that a search found in this cell. An order of f orbitals can distort a crystal far more here than it really does."]}, "run_times": {"this_property": ["r²SCAN+U single point with electric field gradients (20 atoms, 160 k-points, spin-polarised): 43 s on 16 vCPUs (Intel Xeon)."]}}